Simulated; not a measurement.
{"formula": "TeSeO4", "space_group": "Cc", "property": "dielectric response", "method": {"name": "r²SCAN perturbation theory, at 0 K", "program": "dft", "known_error": "In our tests against measurements, in r²SCAN, electronic permittivities of main-group and closed-shell compounds were typically 4% too high (65 crystals)."}, "notes": ["The indices and the reflectance, at normal incidence, hold well below the gap and above the vibrations, and the polarisability is by Clausius and Mossotti's relation. A single permittivity is a mean over directions, and the single index and the reflectance follow from the mean electronic permittivity. The principal indices are listed lowest first, and the birefringence is their spread.", "Tensors have x along a and y in the plane of a and b, and a Born tensor is that of the atom at its site's listed position, with a row for each direction of the field. An element's sites are numbered in the structure's order.", "The listed frequencies are harmonic, at Γ and transverse, with each degenerate set given once. Stability away from Γ wasn't calculated.", "The values leave out spin–orbit coupling.", "The remaining notes are on the crystal's structure and ground state.", "The gap in r²SCAN is typically 20 to 30% too narrow, by our tests.", "With spin–orbit coupling a gap in r²SCAN is usually too narrow, so it needn't be nearer the real one than the gap without."], "caution": "Some of these results are doubtful; see the notes after them.", "structure": {"cell": {"a": 8.078, "b": 12.558, "c": 4.461, "beta": 123.4}, "sites": [["Te", "4a", 0, 0.1107, 0], ["Se", "4a", 0.0015, 0.3777, 0.2584], ["O", "4a", 0.1882, 0.3902, 0.1808], ["O", "4a", 0.3147, 0.1068, 0.3124], ["O", "4a", 0.4979, 0.4528, 0.885], ["O", "4a", 0.4988, 0.2544, 0.8238]], "relaxed_in": "r²SCAN", "starting_structure": "a measured one from the Crystallography Open Database"}, "values": {"static_permittivity": null, "electronic_permittivity": 4.34, "ionic_permittivity": null, "refractive_index": 2.08, "principal_refractive_indices": [1.853, 2.084, 2.289], "birefringence": 0.436, "reflectance_below_the_gap": 0.123, "electronic_polarisability_Å3_per_formula_unit": 11.9, "static_permittivity_tensor": null, "electronic_permittivity_tensor": [[4.68, 0, 0.83], [0, 4.34, 0], [0.83, 0, 3.99]], "born_charges_e": [{"site": "Te", "mean": 5.7, "tensor": [[6.29, -0.6, 1.41], [-0.32, 5.65, 0.48], [1.39, 0.86, 5.15]]}, {"site": "Se", "mean": 3.08, "tensor": [[3.33, 0.1, 0.87], [0.77, 3.38, -1.18], [0.91, -0.26, 2.53]]}, {"site": "O1", "mean": -2.24, "tensor": [[-4.56, -0.04, -0.48], [-1.02, -0.95, -0.02], [-1.98, 0, -1.21]]}, {"site": "O2", "mean": -2.24, "tensor": [[-2.61, -0.03, -2.8], [-0.4, -0.96, -0.93], [-1.33, -0.05, -3.16]]}, {"site": "O3", "mean": -2.34, "tensor": [[-1.53, 0.75, 0.81], [0.49, -3.25, -0.77], [0.81, -1.15, -2.24]]}, {"site": "O4", "mean": -1.95, "tensor": [[-0.91, -0.02, 0.19], [-0.49, -3.87, 0.75], [0.2, 0.05, -1.06]]}], "infrared_active_frequencies_cm-1": [18, 64, 77, 101, 114, 128, 130, 143, 147, 155, 169, 183, 200, 235, 245, 293, 295, 320, 355, 371, 381, 426, 437, 453, 471, 552, 561, 628, 675, 703, 799, 814, 825], "permittivity_that_each_adds": null, "other_optical_frequencies_cm-1": [], "highest_polar_longitudinal_frequency_cm-1": 843}, "ground_state": {"method": "r²SCAN", "program": "dft", "energy_above_hull_meV_per_atom": 0, "magnetic_order": "none"}, "notes_on_the_results": {"notes": ["The static permittivity is too unsure to count as a result. A polar vibration, at 18 cm⁻¹, is too near zero to tell whether the crystal would distort, since for such a vibration a real frequency under 29 cm⁻¹ can't be told from an imaginary one. As calculated, the static permittivity would be 16.4 along b, and from 6.72 to 197 in the plane of a and c, with a mean of 73.3. The polar vibrations' mean frequency, weighted by what each adds and taken over inverse squares, is only roughly 21 cm⁻¹.", "The lowest optical vibration's kinetic energy is 75% O and 20% Se, and the highest one's 91% O.", "The remaining notes are on the crystal's structure and ground state.", "The crystal's structure is within 0.1 Å of space group Ima2.", "The crystal's relaxation began in space group P1 with 12 atoms in the primitive cell, and ended within 0.03 Å of the higher symmetry of space group Cc."]}, "run_times": {"this_property": ["r²SCAN DFPT Γ-point phonons, permittivity and Born charges with their ground state (12 atoms, 45 k-points, 96-point k-mesh for the field's response in a reduced basis): 9.0 min on 16 vCPUs (AMD EPYC).", "r²SCAN DFPT Γ-point phonons with their ground state (12 atoms, 200 k-points): 26 min on 16 vCPUs (AMD EPYC).", "Together these used 9.4 vCPU-hours."]}}